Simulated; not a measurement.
{"formula": "PdF2", "space_group": "Pbca", "property": "effective masses", "method": {"name": "r²SCAN without spin–orbit coupling or phonons, as the bare bands' conductivity masses, averaged over each edge's carriers at 300 K", "program": "The DFT code and BoltzTraP2 26.3.1"}, "notes": ["The layers lie in the ab plane.", "A carrier's mass is the harmonic mean over directions.", "The distance to the next band is the least at one k-point, among the states within 0.1 eV of the edge.", "Coordinates of k are in the reciprocal axes of the conventional cell."], "caution": "Some of these results are doubtful; see the notes after them.", "values": {"electron_mass_mₑ": 4.5, "electron_masses_by_direction_mₑ": {"along b": 3.4, "along a": 4.5, "along c": 6.2}, "electron_mass_within_layers_mₑ": 3.9, "electron_density_of_states_mass_mₑ": 7.8, "effective_density_of_conduction_states_at_300_K_per_cm3": 5.5e+20, "conduction_bottom_at": "zone-boundary point k = (0, 0, 0.5)", "distance_to_the_next_conduction_band_eV": 0.0, "hole_mass_mₑ": 4.0, "hole_masses_by_direction_mₑ": {"along b": 3.3, "along c": 3.7, "along a": 5.7}, "hole_mass_within_layers_mₑ": 4.2, "hole_density_of_states_mass_mₑ": 4.1, "effective_density_of_valence_states_at_300_K_per_cm3": 2.1e+20, "valence_top_at": "Γ", "distance_to_the_next_valence_band_eV": 0.0}, "structure": {"cell": {"a": 4.445, "b": 5.364, "c": 7.014}, "sites": [["Pd", "4a", 0, 0, 0], ["F", "8c", 0.1643, 0.1917, 0.3829]], "relaxed_in": "r²SCAN", "starting_structure": "a calculated one from the Open Quantum Materials Database"}, "ground_state": {"method": "r²SCAN", "program": "dft", "energy_above_hull_meV_per_atom": 54, "magnetic_order": "none"}, "notes_on_the_results": {"notes": ["Two bands meet at the conduction bottom, to within 5 meV.", "HSE06 puts the conduction bottom near k = (0, 0, 0.33), so the electrons' masses may differ from these.", "The gap of these bands, 0.96 eV, is well under HSE06's with spin–orbit coupling, 2.65, so their edges may be other states than the real ones, or have other shapes.", "The remaining notes are on the crystal's structure and ground state.", "The crystal's relaxation moved far from the starting structure.", "The crystal lies 54 meV per atom above another structure of this formula, a measured one (COD 1008246) in space group Pa-3.", "Another structure of this formula, a measured one (COD 2310524) in space group P4_2/mnm, lies 52 meV per atom below the crystal.", "In our tests on compounds of Rh, Ir, Pd, Pt or Au with oxygen or a halogen, so narrow a gap in r²SCAN was typically 45 to 65% narrower than HSE06's, which may itself be too wide."], "on_the_method": {"known_error": "We have no test on bands as narrow as its electrons' and holes', whose masses depend strongly on the functional, and whose real carriers often hop as small polarons."}}, "run_times": {"this_property": ["r²SCAN single point with band energies (12 atoms, 120 k-points, bands at 69 k-points): 11 s on 4 vCPUs (AMD EPYC).", "r²SCAN single point with band energies, 4 runs (12 atoms, 120 k-points): from 7 s (bands at 113 k-points) to 11 s (bands at 320 k-points) on 16 vCPUs (AMD EPYC), summing to 37 s.", "BoltzTraP2, band interpolation and Boltzmann transport (12 atoms, 8 bands, 422 irreducible k-points): 8 s on 4 vCPUs (AMD EPYC).", "Together these used 11 vCPU-minutes."]}}